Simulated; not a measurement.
{"material": "amorphous SiO₂/largely crystalline HfO₂ with an oxide layer of 75% Ba and 25% B", "family": "dipole layers between amorphous silica and largely crystalline hafnia", "design": {"dopant": "B", "codopant": "Ba", "share": 75}, "added_cations_1e14_per_cm2": {"B": 1.81, "Ba": 5.44}, "method": "Learned potentials made this structure. NEP89 quenched the two films, and PET-MAD relaxed them, and then, with every mass set to 25 u, melted the middle of the stack at 5000 K, held it at 3200 K for 4.5 ps, cooled it to 1400 K in 9 ps and then to 100 K, and relaxed it. r²SCAN at 500 eV (PAW, Γ point, dipole correction) then relaxed it for up to 12 steps, towards 0.12 eV/Å. Atoms tagged 0 stayed where the potentials put them, and those tagged 2 moved as one body. The undoped stacks' and crystalline oxides' values were calculated beforehand in the DFT code, with the same PAW files. A threshold shift is the vacuum step of a blank, which is the same stack with a layer of HfO₂, less this stack's.", "check_against_measurements": "This method missed its check: for six elements, differences between mean shifts were 0.32 V off, where 0.25 was allowed and predicting no change gives 0.44. That supports a large change's direction, and not its size. The other quantities are unchecked. No measured shift was compared for B. No measured shift was compared for Ba.", "limits": "There is no silicon channel, gate metal or fixed charge, and the layer was put at the interface by hand. The potentials have no explicit long-range electrostatics. PET-MAD's energies favour large dipoles more than r²SCAN's do, so it probably exaggerates differences between layers. The slab's free faces can set its gap. The melt's height is fixed by an assumed volume for each oxide, which the added thickness mostly repeats.", "note": "This is one small glass. Its step scatters from glass to glass by 0.6 to 1.2 V, depending on the layer, so only the mean of many is a prediction. A state's shares are as the DFT code divides it among the atoms, and another division would give other shares.", "zero_of_the_shifts": "The blank only adds HfO₂ to HfO₂, which should shift nothing, yet its vacuum step lies 0.26 ± 0.05 V from that of the stack with no layer, for an unknown cause. So the zero of these shifts is unsure by about that much, and those from the blank were mostly more negative than the measured ones.", "threshold_shift_of_all_cells_V": {"mean": -1.201, "standard_error": 0.093, "cells": 127, "mean_from_the_stack_with_no_layer": -0.94}, "r2SCAN": {"vacuum_step_hafnia_less_silica_eV": -0.155, "slab_gap_eV": 4.154, "highest_filled_state_shares": {"O": 0.95, "Si": 0.0, "Hf": 0.05, "Ba": 0.0, "B": 0.0}, "lowest_empty_state_shares": {"O": 0.56, "Si": 0.06, "Hf": 0.26, "Ba": 0.12, "B": 0.01}, "threshold_shift_V": -1.67, "largest_force_left_eV_per_angstrom": 0.083, "dopants": {"B": {"effective_coordination_number": 2.99, "oxygen_bond_angstrom": 1.369, "share_of_its_oxygens_on_Si": 0.67, "share_of_its_oxygens_on_Hf": 0.33}, "Ba": {"effective_coordination_number": 5.05, "oxygen_bond_angstrom": 2.685, "share_of_its_oxygens_on_Si": 0.41, "share_of_its_oxygens_on_Hf": 0.62}}, "Si_O_Si_bridges": 42, "oxygens_on_one_Si": 12, "O_O_bonds": 0}, "structure_from_the_learned_potentials": {"cell_angstrom": [10.5, 10.5, 29.0], "elements": "O Si O O O O O O Si Si O O O Si O O O Si O O Si O O O Si Si O Si Si Si Si O O O O O O Si Si O Si O Si O O O O O Si Si O O O Si O O O Si O O Si O Si O O Si Si O O O O O Hf O O O Hf O O O O O O O O O Hf O Hf O O O O O O O Hf O O O O O Hf O Hf O O O Hf O Hf Hf Hf O O O Hf O Hf Hf O O O Hf Hf O Hf O Hf O O Hf O O O Hf O Hf Hf Hf O Hf O O O Ba O O B Ba Ba Ba O Ba O O Ba O O O B", "tags": "11000011000111110101000110110001100010001001010111000100100101010110100021211122221122221212212211122111121222221212111121122122212211111212211111111111111111111", "positions_angstrom": [[2.271, 5.163, 13.546], [0.791, 1.191, 9.151], [7.84, 9.416, 5.518], [8.157, 5.403, 7.307], [1.144, 0.239, 5.764], [3.814, 4.537, 5.505], [6.204, 8.791, 10.22], [6.524, 0.894, 9.653], [5.002, 1.686, 6.04], [2.759, 5.348, 6.468], [5.724, 2.92, 5.294], [10.201, 8.76, 14.794], [4.147, 10.209, 9.44], [0.169, 10.134, 13.964], [2.324, 2.611, 12.77], [6.859, 7.217, 12.386], [7.448, 3.324, 8.815], [10.003, 3.564, 10.786], [1.737, 1.59, 7.886], [2.652, 8.369, 10.722], [8.158, 5.497, 5.679], [0.932, 2.723, 5.566], [3.029, 6.828, 5.886], [9.454, 4.767, 9.706], [9.54, 8.765, 11.643], [9.995, 9.21, 8.57], [9.916, 8.538, 10.05], [2.102, 4.141, 12.332], [6.322, 9.556, 6.084], [4.019, 7.942, 6.502], [8.679, 4.283, 8.357], [5.12, 5.631, 9.9], [9.465, 7.268, 12.298], [1.177, 5.092, 6.366], [6.14, 9.698, 7.702], [0.122, 8.522, 5.521], [0.108, 9.701, 12.386], [4.744, 5.787, 8.364], [5.435, 4.437, 5.749], [9.903, 0.354, 8.619], [8.191, 6.675, 13.216], [5.652, 0.36, 5.423], [0.051, 3.935, 6.144], [5.368, 4.371, 12.373], [9.838, 3.474, 7.539], [5.117, 3.067, 10.0], [8.956, 8.503, 7.557], [0.608, 4.413, 11.671], [2.996, 9.901, 10.589], [6.151, 2.34, 8.988], [4.578, 7.365, 7.938], [5.369, 8.294, 5.67], [9.338, 4.465, 5.19], [6.643, 8.715, 11.775], [8.583, 6.984, 5.279], [2.973, 9.179, 6.411], [0.396, 2.546, 9.887], [1.333, 9.26, 6.368], [5.412, 1.902, 7.585], [3.089, 4.497, 11.042], [9.041, 8.372, 5.936], [5.651, 9.515, 12.751], [1.845, 1.586, 6.267], [8.094, 9.462, 11.832], [5.596, 4.886, 7.311], [4.738, 4.366, 10.936], [5.736, 10.013, 9.24], [3.397, 1.702, 5.857], [1.689, 0.289, 10.144], [3.217, 5.222, 8.05], [0.969, 8.95, 7.925], [6.674, 5.241, 5.05], [6.465, 7.79, 23.524], [3.991, 2.472, 20.274], [10.421, 6.051, 23.897], [9.641, 0.798, 14.389], [2.784, 1.709, 14.455], [7.078, 4.451, 18.791], [2.363, 9.547, 23.944], [5.168, 9.538, 23.893], [2.682, 4.292, 22.12], [10.462, 4.303, 21.934], [3.111, 1.13, 16.712], [9.697, 5.266, 17.955], [2.364, 6.041, 23.938], [7.938, 0.793, 22.133], [6.464, 0.79, 23.52], [7.61, 9.543, 23.95], [0.109, 4.559, 19.698], [10.468, 0.794, 21.937], [2.344, 6.182, 16.474], [10.414, 2.554, 23.888], [2.687, 0.792, 22.129], [3.351, 7.738, 18.496], [5.218, 7.784, 21.935], [7.94, 7.797, 22.139], [9.062, 0.898, 16.343], [8.89, 8.13, 18.528], [4.321, 0.165, 14.294], [5.211, 4.289, 21.928], [2.358, 2.546, 23.939], [6.659, 2.308, 20.311], [5.264, 0.859, 19.868], [8.065, 0.581, 18.214], [1.394, 2.052, 17.309], [10.47, 7.808, 21.944], [4.326, 5.938, 20.212], [7.934, 4.298, 22.127], [3.802, 6.041, 22.411], [7.605, 2.543, 23.939], [9.052, 6.047, 22.423], [1.214, 4.295, 23.517], [2.814, 5.727, 18.315], [5.217, 0.786, 21.932], [8.317, 9.367, 16.121], [5.167, 6.034, 23.889], [4.895, 7.932, 19.76], [5.506, 9.864, 17.019], [7.246, 9.223, 17.981], [8.186, 6.258, 18.721], [5.163, 2.542, 23.886], [1.384, 6.086, 19.726], [7.2, 1.599, 15.739], [1.22, 7.797, 23.527], [1.214, 0.796, 23.522], [3.878, 9.677, 20.29], [3.803, 9.542, 22.416], [7.61, 6.04, 23.948], [9.047, 2.547, 22.414], [9.396, 2.85, 20.121], [10.42, 9.555, 23.908], [3.798, 2.543, 22.409], [5.598, 2.022, 18.138], [9.096, 5.931, 20.378], [6.351, 9.581, 19.764], [5.323, 1.269, 16.329], [8.174, 7.528, 14.652], [6.46, 4.291, 23.516], [7.997, 2.571, 18.788], [9.056, 9.547, 22.428], [2.688, 7.795, 22.132], [5.246, 3.999, 19.679], [1.411, 2.797, 15.511], [0.402, 0.33, 17.259], [4.508, 2.662, 15.0], [0.191, 5.121, 15.295], [1.552, 3.692, 18.529], [9.529, 2.62, 17.242], [8.885, 8.557, 15.19], [1.463, 6.473, 9.983], [4.409, 5.148, 14.891], [2.967, 8.974, 16.201], [3.578, 10.499, 12.037], [0.902, 8.597, 19.614], [8.309, 5.169, 13.644], [4.331, 4.514, 17.988], [7.226, 2.715, 13.237], [1.672, 10.467, 14.381], [6.356, 7.317, 18.439], [8.862, 2.846, 11.54], [4.495, 10.214, 13.014]]}, "structure_after_r2SCAN": {"cell_angstrom": [10.5, 10.5, 29.0], "elements": "O Si O O O O O O Si Si O O O Si O O O Si O O Si O O O Si Si O Si Si Si Si O O O O O O Si Si O Si O Si O O O O O Si Si O O O Si O O O Si O O Si O Si O O Si Si O O O O O Hf O O O Hf O O O O O O O O O Hf O Hf O O O O O O O Hf O O O O O Hf O Hf O O O Hf O Hf Hf Hf O O O Hf O Hf Hf O O O Hf Hf O Hf O Hf O O Hf O O O Hf O Hf Hf Hf O Hf O O O Ba O O B Ba Ba Ba O Ba O O Ba O O O B", "tags": "11000011000111110101000110110001100010001001010111000100100101010110100021211122221122221212212211122111121222221212111121122122212211111212211111111111111111111", "positions_angstrom": [[2.269, 5.15, 13.475], [0.784, 1.2, 9.148], [7.84, 9.416, 5.518], [8.157, 5.403, 7.307], [1.144, 0.239, 5.764], [3.814, 4.537, 5.505], [6.151, 8.784, 10.197], [6.491, 0.893, 9.658], [5.002, 1.686, 6.04], [2.759, 5.348, 6.468], [5.724, 2.92, 5.294], [10.137, 8.848, 14.672], [4.112, 10.199, 9.354], [0.115, 10.207, 13.825], [2.282, 2.608, 12.595], [6.854, 7.148, 12.298], [7.448, 3.324, 8.815], [9.998, 3.573, 10.762], [1.737, 1.59, 7.886], [2.649, 8.371, 10.708], [8.158, 5.497, 5.679], [0.932, 2.723, 5.566], [3.029, 6.828, 5.886], [9.449, 4.787, 9.691], [9.481, 8.757, 11.601], [9.995, 9.21, 8.57], [9.871, 8.511, 10.02], [2.088, 4.158, 12.25], [6.322, 9.556, 6.084], [4.019, 7.942, 6.502], [8.679, 4.283, 8.357], [5.147, 5.647, 9.888], [9.459, 7.259, 12.249], [1.177, 5.092, 6.366], [6.14, 9.698, 7.702], [0.122, 8.522, 5.521], [0.052, 9.736, 12.262], [4.744, 5.787, 8.364], [5.435, 4.437, 5.749], [9.903, 0.354, 8.619], [8.183, 6.649, 13.149], [5.652, 0.36, 5.423], [0.051, 3.935, 6.144], [5.323, 4.411, 12.345], [9.838, 3.474, 7.539], [5.108, 3.085, 9.986], [8.956, 8.503, 7.557], [0.583, 4.453, 11.627], [2.988, 9.899, 10.531], [6.144, 2.345, 8.989], [4.578, 7.365, 7.938], [5.369, 8.294, 5.67], [9.338, 4.465, 5.19], [6.586, 8.654, 11.747], [8.583, 6.984, 5.279], [2.973, 9.179, 6.411], [0.404, 2.569, 9.86], [1.333, 9.26, 6.368], [5.412, 1.902, 7.585], [3.068, 4.54, 10.961], [9.041, 8.372, 5.936], [5.556, 9.363, 12.756], [1.845, 1.586, 6.267], [8.026, 9.426, 11.819], [5.596, 4.886, 7.311], [4.713, 4.395, 10.904], [5.707, 10.014, 9.226], [3.397, 1.702, 5.857], [1.672, 0.279, 10.118], [3.217, 5.222, 8.05], [0.969, 8.95, 7.925], [6.674, 5.241, 5.05], [6.233, 7.984, 23.234], [3.797, 2.657, 19.964], [10.189, 6.245, 23.608], [9.605, 0.886, 14.218], [2.716, 1.772, 14.315], [6.877, 4.568, 18.422], [2.131, 9.741, 23.655], [4.936, 9.733, 23.604], [2.45, 4.486, 21.831], [10.23, 4.497, 21.644], [3.034, 1.22, 16.54], [9.522, 5.37, 17.673], [2.132, 6.236, 23.649], [7.706, 0.987, 21.844], [6.232, 0.984, 23.231], [7.378, 9.738, 23.661], [-0.102, 4.7, 19.434], [10.236, 0.988, 21.648], [2.211, 6.309, 16.285], [10.182, 2.748, 23.598], [2.455, 0.986, 21.84], [3.146, 7.888, 18.276], [4.986, 7.978, 21.646], [7.708, 7.991, 21.85], [9.012, 0.978, 16.178], [8.736, 8.222, 18.202], [4.3, 0.229, 14.183], [4.979, 4.483, 21.638], [2.126, 2.74, 23.65], [6.456, 2.509, 20.044], [5.05, 1.021, 19.603], [7.981, 0.67, 18.012], [1.325, 2.141, 17.156], [10.238, 8.002, 21.655], [4.129, 6.108, 19.925], [7.702, 4.492, 21.838], [3.57, 6.235, 22.121], [7.373, 2.738, 23.65], [8.82, 6.241, 22.134], [0.982, 4.49, 23.228], [2.633, 5.859, 18.136], [4.985, 0.98, 21.643], [8.179, 9.477, 15.872], [4.935, 6.229, 23.6], [4.71, 8.117, 19.496], [5.39, 9.889, 16.735], [7.104, 9.344, 17.748], [7.999, 6.361, 18.397], [4.931, 2.736, 23.597], [1.161, 6.238, 19.487], [7.145, 1.694, 15.57], [0.988, 7.991, 23.238], [0.982, 0.99, 23.232], [3.669, 9.875, 19.991], [3.571, 9.737, 22.126], [7.378, 6.234, 23.659], [8.815, 2.741, 22.124], [9.16, 3.019, 19.856], [10.188, 9.749, 23.619], [3.566, 2.737, 22.12], [5.512, 2.077, 17.866], [8.848, 6.08, 20.077], [6.159, 9.754, 19.496], [5.252, 1.298, 16.072], [8.178, 7.505, 14.581], [6.228, 4.485, 23.226], [7.787, 2.686, 18.504], [8.824, 9.741, 22.138], [2.456, 7.989, 21.843], [5.087, 4.168, 19.43], [1.331, 2.839, 15.343], [0.331, 0.409, 17.105], [4.449, 2.719, 14.792], [0.094, 5.135, 15.181], [1.384, 3.848, 18.295], [9.457, 2.715, 17.021], [8.819, 8.621, 15.049], [1.424, 6.489, 9.964], [4.351, 5.217, 14.892], [2.868, 9.006, 15.982], [3.623, 10.537, 11.926], [0.705, 8.776, 19.314], [8.305, 5.142, 13.556], [4.146, 4.633, 17.731], [7.167, 2.766, 13.144], [1.634, 10.518, 14.198], [6.175, 7.463, 18.21], [8.85, 2.829, 11.475], [4.478, 10.205, 12.938]]}, "run_times": ["melt and quench of 2 cells with the learned potential PET-MAD, 64 runs (161 atoms): 2,412 to 5,776 s each on 4 vCPUs (AMD EPYC, Intel Xeon).", "r²SCAN relaxation, 127 runs (161 atoms): 145 to 1,361 s each on 16 vCPUs (AMD EPYC, Intel Xeon).", "HSE06 single point, 4 runs (161 atoms): 415 to 1,049 s each on 16 vCPUs (AMD EPYC, Intel Xeon)."]}